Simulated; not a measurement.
{"formula": "NaAlNpO5", "space_group": "C2/c", "property": "band gap", "method": {"name": "HSE06, without phonons or spin–orbit coupling", "program": "dft", "known_error": "We have no test on such magnets, and in our tests on four magnetic dioxides of actinides HSE06 missed the measured gap by 0.3 eV on average."}, "notes": ["Whether the gap is direct is judged in the zone of the magnetic cell, which is twice as large as the crystal's primitive cell and folds its bands.", "Spin–orbit coupling, which is left out, splits a partly filled f shell, and may change this gap markedly.", "The remaining notes are on the crystal's structure and ground state.", "A partly filled 5f shell has several states in r²SCAN, and a calculation can end in one that is up to 0.1 eV per atom above the lowest, with another gap and another ranking of the magnetic orders.", "The ground state's moments on neptunium are the spins alone, without the orbital moments that spin–orbit coupling brings. The real moments on neptunium, and their order, may be quite different, or they may vanish.", "r²SCAN puts the filled 5f levels of neptunium too high and the empty ones too low, so the real gap may be much wider than r²SCAN's, as it was by 1.5 to 2 eV in our tests of three dioxides.", "r²SCAN can choose the wrong magnetic order, or give one to a crystal that really has none."], "values": {"band_gap_eV": 3.74, "gap_type": "indirect", "least_direct_gap_eV": 3.8, "band_gap_with_spin_orbit_eV": null}, "structure": {"cell": {"a": 6.932, "b": 9.118, "c": 7.781, "beta": 115.42}, "sites": [["Na", "4e", 0, 0.3372, 0.25], ["Al", "4e", 0, 0.687, 0.25], ["Np", "4a", 0, 0, 0], ["O", "4e", 0, 0.0835, 0.25], ["O", "8f", 0.1058, 0.2004, 0.6266], ["O", "8f", 0.1914, 0.4343, 0.9091]], "relaxed_in": "r²SCAN", "starting_structure": "a calculated one from the Alexandria database"}, "ground_state": {"method": "r²SCAN", "program": "dft", "energy_above_hull_meV_per_atom": 76, "band_gap_eV": 1.96, "band_gap_with_spin_orbit_eV": 1.64, "magnetic_order": "antiferromagnetic"}, "notes_on_the_results": {"notes": ["HSE06 with spin–orbit coupling isn't set up here for magnets. The change that the coupling makes in r²SCAN would leave a gap of 3.42 eV, but what it does to this partly filled shell there needn't hold in HSE06."]}, "run_times": {"this_property": ["HSE06 single point with band energies (32 atoms, 3×3×3 k-mesh, bands at 8 k-points, spin-polarised): 26 min on 16 vCPUs (Intel Xeon).", "HSE06 single point with band energies (32 atoms, 3×3×3 k-mesh, bands at 8 k-points, spin-polarised): 9.7 min on 32 vCPUs (Intel Xeon).", "PBEsol+U single point, 2 runs (32 atoms, 6 k-points, spin-polarised): 25 to 35 s each on 4 vCPUs (Intel Xeon).", "PBEsol+U search for the lowest filling of the orbitals (32 atoms, 6 k-points, spin-polarised, light settings): 32 s on 4 vCPUs (Intel Xeon).", "Together these used 12 vCPU-hours."]}}